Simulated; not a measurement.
{"formula": "LaCrSnO6", "space_group": "P-31c", "property": "refractive index and optical absorption", "method": {"name": "r²SCAN+U by independent particles, moved to HSE06's gap, without excitons, local fields, phonons or spin–orbit coupling", "program": "dft", "known_error": "We have no test on magnets, and in our tests on 54 other crystals with direct gaps over 1.2 eV, it missed the refractive index measured below the gap by 3% on average."}, "notes": ["HSE06 can hold up moments and open a false gap in a compound that is really a metal, as many with one d electron or a mixed valence are.", "The onsets share the error of HSE06's gap. In our tests on 44 magnetic insulators of 3d metals, HSE06 missed the measured gap, mostly an edge of absorption, by 0.7 eV on average, and was usually too wide.", "The remaining notes are on the crystal's structure and ground state.", "r²SCAN+U can choose the wrong magnetic order, or give one to a crystal that really has none."], "caution": "Some of these results are doubtful; see the notes after them.", "values": {"refractive_index_at_long_wavelengths": 2.33, "electronic_permittivity": 5.43, "refractive_index_at_589_nm": 3.23, "refractive_index_at_589_nm_by_polarisation": {"across c": 3.32, "along c": 3.05}, "birefringence_at_long_wavelengths": 0.038, "birefringence_at_589_nm": 0.267, "abbe_number": null, "onset_of_direct_absorption_at_1_per_μm_eV": 2.08, "onset_above_band_gap_eV": 0.03, "onset_of_direct_absorption_at_10_per_μm_eV": 2.13, "direct_absorption_at_589_nm_per_μm": 4.0, "efficiency_of_an_ideal_solar_cell_0.5_μm_thick_by_direct_absorption_percent": 20.3}, "structure": {"cell": {"a": 5.202, "c": 10.238}, "sites": [["La", "2b", 0, 0, 0], ["Cr", "2c", "1/3", "2/3", 0.25], ["Sn", "2d", "2/3", "1/3", 0.25], ["O", "12i", 0.0251, 0.3908, 0.1441]], "relaxed_in": "r²SCAN+U (U = 1 eV on Cr)", "starting_structure": "a calculated one from the Open Quantum Materials Database"}, "ground_state": {"method": "r²SCAN+U", "program": "dft", "energy_above_hull_meV_per_atom": 171, "magnetic_order": "ferromagnetic"}, "notes_on_the_results": {"notes": ["Every transition is moved up by 1.43 eV, which makes the least direct gap 2.07 eV, as in HSE06. The band gap in HSE06 is 2.05 eV, and without phonons nothing is absorbed between the two.", "The transition across r²SCAN+U's least direct gap, at M, is forbidden or nearly so: its Kane energy 2|p|²/m is under 0.01 eV. No transition at that point up to 3.0 eV higher has a mean Kane energy of 1 eV. But absorption is strong just above that gap, so the transition across the least direct gap doesn't describe the edge.", "The polarisations' onsets lie close together: their spread, from where one reaches 1 per μm to where all do, is 0.02 eV.", "Up to 9 eV, the mean ε₂, smoothed by 0.1 eV, has 5 peaks, of which the lowest in energy and the most prominent are 4.0 at 2.3 eV, 4.0 at 3.0 eV, 3.1 at 4.3 eV and 5.3 at 8.1 eV.", "Light of 589 nm lies above the direct gap, so the index there is the real part of a complex one, which we haven't tested and which can change fast with the wavelength. The mean index doesn't rise from 656 nm to 486, where it is 2.66 and 2.24, so it has no Abbe number.", "Sunlight (AM1.5G) offers 13.6 mA/cm² above the band gap of 2.05 eV, of which a film 500 nm thick on a mirror, with no reflection at its front, absorbs 12.6. With only the radiative loss of a perfect absorber with that gap, a film's efficiency would be 20.3%. That is as uncertain as the absorption near the edge.", "The shift exceeds the gap that it corrects, so the strength of the absorption near the edge is uncertain. Where that absorption is strong, the index is uncertain too, even at long wavelengths. In a magnet one shift for all transitions is crude, and those within an ion's own shell, which colour many such crystals, are missing. r²SCAN+U misplaces the f levels of La, so the transitions from or to them are unreliable.", "The remaining notes are on the crystal's structure and ground state.", "In our tests on oxides of tetravalent or pentavalent Cr, so narrow a gap in r²SCAN with a U was typically a quarter of HSE06's. So it may be several times too narrow, though the only one that we could set against measurement was too wide."]}, "run_times": {"this_property": ["HSE06 single point with band energies (18 atoms, 32 k-points, bands at 1 k-point, spin-polarised): 32 s on 16 vCPUs (AMD EPYC).", "r²SCAN+U single point with independent-particle optics (18 atoms, 196 k-points, 163 bands, k·p interpolation between the k-points, spin-polarised): 40 s on 16 vCPUs (AMD EPYC).", "r²SCAN+U single point with independent-particle optics (18 atoms, 196 k-points, 1 k-point for the optics, 58 empty bands, spin-polarised): 26 s on 16 vCPUs (AMD EPYC).", "Together these used 26 vCPU-minutes."]}}